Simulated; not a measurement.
{"formula": "ScAg4Sn", "space_group": "P6/mmm", "property": "optical response and colour of a metal", "method": {"name": "r²SCAN", "program": "dft", "known_error": "In our tests on 21 metals, its reflectance near 633 nm missed the measured one by 4 percentage points in the median, but by 19 to 28 in copper, TiN and AuAl₂, and in an earlier test by 38 in VN."}, "notes": ["The spectrum is that of independent particles, without local fields or spin–orbit coupling. The free electrons' damping isn't calculated, but taken as 0.1 eV. The transitions between bands are smeared by 0.1 eV, and their lifetimes, which would smooth peaks and dips, are left out.", "A reflectance is a flat surface's at normal incidence, and the colour is that of its mirror reflection in daylight. They and ε are means over polarisations. The film is free-standing and has that mean ε, and the sunlight is AM1.5G. The sphere is far smaller than the wavelength, and a value for a range is a mean over photon energy.", "r²SCAN puts the filled d bands of Ag too high, so any transitions from them begin too low, in a true metal by some tenths of an eV.", "The lowest plasmon is taken as the first energy at which ε₁ rises through zero with an ε₂ under 2, or under 5 if that zero is sharp. The strongest peak of energy loss can lie far higher. Over 8 eV ε₁ often grazes zero, so the plasmon can be many eV wide, and another zero could have counted. Its energy hasn't been tested against measurement."], "structure": {"cell": {"a": 4.792, "c": 5.844}, "sites": [["Sc", "1a", 0, 0, 0], ["Ag", "4h", "1/3", "2/3", 0.2429], ["Sn", "1b", 0, 0, 0.5]], "relaxed_in": "r²SCAN", "starting_structure": "a calculated one from the Alexandria database"}, "values": {"unscreened_plasma_energy_of_free_electrons_eV": 4.49, "least_unscreened_plasma_energy_over_polarisations_eV": 4.03, "polarisation_of_plasmon_and_onset": "across c", "lowest_plasmon_eV": 9.81, "interband_onset_eV": null, "reflectance_percent": {"450 nm": 50, "550 nm": 57, "633 nm": 60, "650 nm": 61}, "permittivity_at_633_nm": {"ε1": -7.1, "ε2": 15}, "interband_ε2": {"0.5 eV": 46, "0.75 eV": 44, "1 eV": 41, "1.25 eV": 46, "1.5 eV": 24, "2 eV": 15, "3 eV": 11, "5 eV": 5.5}, "plasmonic_quality_−ε1/ε2_at_633_nm": 0.46, "colour_CIELAB": {"L*": 80, "a*": -2, "b*": 6, "C*": 6}, "sunlight_absorbed_by_an_opaque_piece_percent": 37, "daylight_through_a_10_nm_film_percent": 28, "width_of_hyperbolic_range_eV": 0.0, "absorption_of_a_small_sphere_in_water_um2_per_um3": {"400 to 700 nm": 20, "700 to 1350 nm": 4.5}, "mean_interband_ε2_from_800_to_2500_nm": 41}, "ground_state": {"method": "r²SCAN", "program": "dft", "energy_above_hull_meV_per_atom": 105, "magnetic_order": "none"}, "notes_on_the_results": {"notes": ["The free electrons' plasma energy is 4.49 eV (4.7 across c and 4.0 along c). The plasmon is given for light polarised across c, where the crystal conducts best. That polarisation's ε₁ first rises through zero at 0.86 eV, but with an ε₂ of 48 that is too damped to count as a plasmon. The lowest zero that is sharp, or has little loss, is the plasmon at 9.81 eV.", "For light polarised across c, the ε₂ of the transitions between bands is already over 1 at 0.3 eV, the lowest energy that is looked at, so no onset is given. A clear window, in which it stays under 1 just above the plasmon, is looked for only where the plasmon lies under 5 eV.", "At 633 nm, by axis, ε is −10 + 16i across c and −0.34 + 14i along c. Depending on the polarisation, it reflects 66% across c and 48% along c, a contrast of 18 points.", "The absorption of a small sphere of it in water has no strong, clear peak between 0.5 and 5 eV, but rises to 90 μm² per μm³ by 5 eV. The sphere's plasmon needs ε₁ near −3.5 and a small ε₂.", "From 0.86 eV to 1.14 eV, ε₁ is negative for one polarisation and positive for another, and that is the widest of several such stretches. But to count as hyperbolic it has to be larger in size than ε₂ in both, and no such range is 0.05 eV wide. Within that stretch it comes nearest at 1.04 eV, where ε is 1.2 + 48i across c and −12 + 34i along c."]}, "run_times": {"this_property": ["r²SCAN single point with independent-particle optics (6 atoms, 648 k-points, 91 bands, k·p interpolation between the k-points): 57 s on 4 vCPUs (AMD EPYC)."]}}